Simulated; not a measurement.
{"formula": "Nb2Mn3Pd", "space_group": "Ama2", "property": "Bader charges", "method": {"name": "r²SCAN, with Bader's analysis of the density", "program": "our DFT code", "known_error": "In our tests on over 100 crystals, our DFT code's and VASP's mean charges of an element differed by 0.01 e in the median, and by about 0.3 e at most, in perchlorates, where our DFT code's match a calculation with all the electrons."}, "notes": ["Sites are numbered by element in the order of the structure's list, and are given only where an element's atoms differ by 0.05 e or more.", "A Bader charge is not an oxidation state: in a salt it's usually smaller, and in an alloy it also counts how the atoms share the space.", "Our own script averages the atoms' charges, and gives any maximum of the density on a bond between two like atoms of a non-metal or metalloid to those atoms.", "Electrons between the atoms, as in an electride, count as an atom's unless the density has a maximum there.", "The remaining notes are on the crystal's structure and ground state.", "r²SCAN can give a metal moments that are too large, or that the real one lacks, and can choose the wrong order.", "r²SCAN's large moments on Mn made several metals' volumes over 5% too large in our tests."], "caution": "The crystal's structure or ground state is in some doubt; see the notes after the results.", "structure": {"cell": {"a": 8.233, "b": 8.86, "c": 5.03}, "sites": [["Nb", "8c", 0.0655, 0.1694, 0], ["Mn", "4b", 0.25, 0.1719, 0.4991], ["Mn", "4b", 0.25, 0.4147, 0.2933], ["Mn", "4b", 0.25, 0.4146, 0.7696], ["Pd", "4a", 0, 0, 0.52]], "relaxed_in": "r²SCAN", "starting_structure": "a calculated one from the Alexandria database"}, "values": {"mean_charges_e": {"Nb": 0.71, "Mn": -0.03, "Pd": -1.33}, "charges_of_unlike_sites_e": {"Mn1": -0.02, "Mn2": -0.07, "Mn3": 0.02}, "mean_basin_volumes_Å3": {"Nb": 16.6, "Mn": 13.3, "Pd": 18.8}}, "ground_state": {"method": "r²SCAN", "program": "our DFT code", "energy_above_hull_meV_per_atom": 99, "magnetic_order": "antiferromagnetic"}, "notes_on_the_results": {"notes": ["The remaining notes are on the crystal's structure and ground state.", "The crystal's relaxation began in space group P6_3/mmc with 12 atoms in the primitive cell, and didn't keep that symmetry.", "Against the structure on which the magnetic orders were first compared, the lowest one's relaxation strains the crystal by up to 2.2% and shifts atoms by up to 0.12 Å."]}, "run_times": {"this_property": ["Our DFT code, r²SCAN single point with Bader charges (24 atoms, 300 k-points, spin-polarised): 4.5 min on 16 vCPUs (Intel Xeon)."]}}